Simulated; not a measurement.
{"formula": "KTlWS4", "space_group": "P2_1/m", "property": "Bader charges", "method": {"name": "r²SCAN+rVV10, with Bader's analysis of the density", "program": "our DFT code", "known_error": "In our tests on over 100 crystals, our DFT code's and VASP's mean charges of an element differed by 0.01 e in the median, and by about 0.3 e at most, in perchlorates, where our DFT code's match a calculation with all the electrons."}, "notes": ["Sites are numbered by element in the order of the structure's list, and are given only where an element's atoms differ by 0.05 e or more.", "A Bader charge is not an oxidation state: in a salt it's usually smaller, and in an alloy it also counts how the atoms share the space.", "Our own script averages the atoms' charges, and gives any maximum of the density on a bond between two like atoms of a non-metal or metalloid to those atoms.", "The values leave out spin–orbit coupling.", "The remaining notes are on the crystal's structure and ground state.", "The gap in r²SCAN+rVV10 is typically 20 to 30% too narrow, by our tests."], "structure": {"cell": {"a": 6.555, "b": 6.828, "c": 9.319, "beta": 110.28}, "sites": [["K", "2e", 0.1998, 0.25, 0.0124], ["Tl", "2e", 0.3246, 0.25, 0.5882], ["W", "2e", 0.8191, 0.25, 0.2234], ["S", "2e", 0.5724, 0.25, 0.3327], ["S", "2e", 0.6714, 0.25, 0.9718], ["S", "4f", -0.0298, 0.006, 0.6996]], "relaxed_in": "r²SCAN+rVV10", "starting_structure": "a calculated one from the Alexandria database"}, "values": {"mean_charges_e": {"K": 0.83, "Tl": 0.71, "W": 1.8, "S": -0.83}, "charges_of_unlike_sites_e": {"S1": -0.82, "S2": -0.91, "S3": -0.8}, "mean_basin_volumes_Å3": {"K": 20.6, "Tl": 31.2, "W": 14.9, "S": 32.2}}, "ground_state": {"method": "r²SCAN+rVV10", "program": "our DFT code", "energy_above_hull_meV_per_atom": 9, "magnetic_order": "none"}, "run_times": {"this_property": ["Our DFT code, r²SCAN+rVV10 single point with Bader charges (14 atoms, 96 k-points): 15 s on 16 vCPUs (Intel Xeon)."]}}